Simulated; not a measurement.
{"formula": "Ti5Ru6Ga", "space_group": "Immm", "property": "plasma frequency and Fermi velocity", "method": {"name": "r²SCAN", "program": "The DFT code and BoltzTraP2 26.3.1", "known_error": "In our tests on 28 metals, its plasma frequencies missed the measured ones by 13% in the median and were mostly too high, most of all in the magnets Fe and FeSn, at 1.7 and 2.6 times the measured."}, "notes": ["BoltzTraP2 interpolated the bands from 484 irreducible k-points. The sums over the Fermi surface are at 300 K, without spin–orbit coupling. The plasma frequency is Drude's, unscreened. All electrons are taken to have one mean free path λ, which isn't calculated. Correlations that make electrons heavier are left out."], "structure": {"cell": {"a": 4.316, "b": 6.12, "c": 12.939}, "sites": [["Ti", "2a", 0, 0, 0], ["Ti", "4i", 0, 0, 0.3393], ["Ti", "4j", 0.5, 0, 0.1684], ["Ru", "4h", 0, 0.2551, 0.5], ["Ru", "8l", 0, 0.248, 0.1683], ["Ga", "2d", 0.5, 0, 0.5]], "relaxed_in": "r²SCAN", "starting_structure": "a calculated one from the Alexandria database"}, "values": {"plasma_frequency_eV": 3.54, "rms_fermi_velocity_1e5_m_per_s": 5.46, "resistivity_times_mean_free_path_1e-16_ohm_m2": 22.7, "lowest_plasma_frequency_eV": 3.25, "highest_plasma_frequency_eV": 3.86, "resistivity_times_mean_free_path_along_best_axis_1e-16_ohm_m2": 19.5, "resistivity_times_mean_free_path_along_worst_axis_1e-16_ohm_m2": 26.2}, "ground_state": {"method": "r²SCAN", "program": "dft", "energy_above_hull_meV_per_atom": 0, "magnetic_order": "none"}, "notes_on_the_results": {"notes": ["The plasma frequency is 3.86 eV along b, 3.47 along a and 3.25 along c, with a root mean square of 3.54. On their own k-mesh, these sums have 0.23 states per eV and atom at the Fermi level.", "The resistivity times λ is 19.5 × 10⁻¹⁶ Ω m² along b, 23.3 along a and 26.2 along c, with a harmonic mean of 22.7."]}, "run_times": {"this_property": ["r²SCAN single point with band energies, 5 runs (12 atoms, 243 k-points): from 11 s (bands at 93 k-points) to 21 s (bands at 320 k-points) on 16 vCPUs (AMD EPYC), summing to 84 s.", "BoltzTraP2, band interpolation and Boltzmann transport, 3 runs (12 atoms): from 4 s (6 bands, 93 irreducible k-points) to 6 s (7 bands, 484 irreducible k-points) on 4 vCPUs (AMD EPYC), summing to 15 s.", "Together these used 23 vCPU-minutes."]}}